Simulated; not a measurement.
{"stack_from_the_bottom_up": "Mo(110) | CuAl(010)", "subject": "The electrical resistance and the adhesion of a clean, sharp join of two conductors, as at the floor of a via in a chip's wiring.", "series": ["Sharp joins with Mo(110) (what changes is the other conductor, and with it the match of the lattices)", "Sharp joins with CuAl(010) (what changes is the other conductor, and with it the match of the lattices)"], "method": {"structure": "Plane-wave PAW r²SCAN in our DFT code, at 0 K, with a smooth cutoff centred on 450 eV and no spin–orbit coupling. The slab has 197 atoms and 134 Å², with vacuum beyond it and a dipole correction. Its crystals share one plane lattice, at which each bulk was relaxed along the normal. Each lead's outer planes keep that bulk's spacing, and the upper ones move as one block. The rest was relaxed with 6 k-points in the plane and 0.2 eV of Gaussian smearing, without spin.", "search": "The learned potentials PET-MAD-XS and PET-MAD proposed forms, in 585 relaxations and short anneals. Those varied each crystal's translation and twin, and the number of each lead's atoms at its face (by whole formula units), which come from or go to its bulk. 2 of 2 independent searches ended within 0.01 J/m² of PET-MAD's lowest. r²SCAN relaxed 7 forms, and the lowest that kept both leads' crystals whole is given. The faces, their terminations and orientation, and the repeat were chosen, and not searched. The interfaces were kept sharp, so mixing and reaction weren't tried.", "resistance": "Landauer transmission at zero bias between two semi-infinite perfect crystals, from plane-wave PAW DFT in our DFT code, in r²SCAN, PBEsol and LAK (the meta-GGA of Lebeda, Aschebrock and Kümmel), all on one structure. The junction's potential comes from a slab of 392 atoms, with about 15 Å or more of each crystal, k-points that span 38 Å or more, a Gaussian smearing of 0.1 eV and no search for lower electronic states. Each crystal's potential comes from a bulk run of its own. The plane waves fade out smoothly around 450 eV in r²SCAN, 360 eV in PBEsol and 570 eV in LAK. The conductance per area, G, is averaged over the electrons' energies at 300 K, with the atoms at rest, and is summed over 470 inequivalent k-points in r²SCAN, which the program refined. With G₁ and G₂ the perfect crystals' ballistic conductances, the specific resistance is 1/G − (1/G₁ + 1/G₂)/2, a formula that takes the arriving electrons' directions to be randomised. 1 fΩ m² is 10⁻¹⁵ Ω m².", "adhesion": "The work of adhesion parts two materials. A bare lead is left with a perfect, pure face, for which any atoms come from or go to its bulk. Each half keeps the stack's plane lattice, and was shaken and relaxed by r²SCAN, with no search for reconstructions. The energies are single points with 14 k-points and 0.15 eV of smearing, extrapolated to none, each with a search for lower electronic states, which tries other magnetic orders in r²SCAN only. PBEsol and RPBE use r²SCAN's structures, scaled evenly to their own mean volume of the two leads."}, "checks_and_errors": {"resistance": "This method missed its lab check. On sharp joins of 27 pairs of elemental metals, the main method differed from the resistances measured in cold, mostly sputtered multilayers by a factor of 1.8 on average, with 16 too high, and several off by over threefold. A magnet counted by a quarter of the sum of its two spins' resistances. Without the 4 pairs that mix most in those samples the mean factor was 1.6. Where two pairs' measurements differ by over 75%, it ordered them rightly 83% of the time. Through a layer of h-BN it was many orders of magnitude under the one measurement, whose transferred sheet may not have been in clean contact. We found no usable measurement for a conducting liner, a residue or a compound's join. As a second code, SIESTA with TBtrans repeated 88 of our smaller junctions in PBEsol, on the same structures and by the same formula. Of those, 53 had a liner or residue, and 81 were drawn at random. It gave no result on 2 more. It hadn't finished 2 more. Our DFT code's whole resistance differed from SIESTA's by a median 1.9%, and by at most 17%.", "adhesion": "Works of adhesion missed our lab check, on 12 similar pairs, nearly all with Cu. Clean cells at 0 K differed from the measurements, most of which were made hot, by 99% of their size on average (10 too high).", "our_tests_of_these_stacks": "In 12 stacks, longer leads with refined k-points moved the resistance by under 4%, but by 9% through graphene. In eight, denser k-points moved the work by under 1%. Relaxing 4 Å more of each lead moved the work by up to 3%, and the resistance by up to 4% in six joins and by 5, 9 and 21% through three crystalline films. In 12 joins drawn at random, a search of twice the effort from another seed found a form over 0.01 J/m² lower once, by 0.02 J/m². Another orientation can change both values far more. ", "limits": "A real join is often rough, mixed or contaminated. A small repeat has no widely spaced misfit dislocations, and fixes the crystals' orientation and strain."}, "layers_in_r²SCAN": {"lower Mo": {"crystal": "bcc", "surface_cells": 19, "principal_strains_in_the_plane_percent": [0.6, -0.1], "strain_along_the_normal_percent": -0.2}, "upper CuAl": {"crystal": "space group C2/m", "axes_of_its_indices_A": [12.0, 4.1, 6.9], "surface_cells": 2, "principal_strains_in_the_plane_percent": [0.1, -0.6], "strain_along_the_normal_percent": 0.1, "least_angle_between_its_closest_rows_and_those_of_the_crystal_below_deg": 2}, "atoms_added_to_the_lower_and_the_upper_lead's_perfect_face": [0, 2]}, "resistance": {"by_method": {"r²SCAN": {"specific_resistance_fOhm_m2": 1.97, "conductance_per_fOhm_m2": 0.3128, "perfect_crystal's_ballistic_conductance_per_fOhm_m2": {"lower Mo": 1.15, "upper CuAl": 0.631}, "percent_of_channels_reflected": {"lower Mo": 72.9, "upper CuAl": 50.4}, "percent_that_must_reflect_for_want_of_a_channel_at_the_same_wavevector_of_this_cell": {"lower Mo": 45.0, "upper CuAl": 0.0}, "program's_estimate_of_the_k_sum's_error_in_the_conductance_percent": 0.8}, "PBEsol": {"specific_resistance_fOhm_m2": 1.89, "conductance_per_fOhm_m2": 0.3235, "perfect_crystal's_ballistic_conductance_per_fOhm_m2": {"lower Mo": 1.19, "upper CuAl": 0.639}, "percent_of_channels_reflected": {"lower Mo": 72.9, "upper CuAl": 49.4}, "percent_that_must_reflect_for_want_of_a_channel_at_the_same_wavevector_of_this_cell": {"lower Mo": 46.0, "upper CuAl": 0.0}, "program's_estimate_of_the_k_sum's_error_in_the_conductance_percent": 0.8}, "LAK": {"specific_resistance_fOhm_m2": 2.05, "conductance_per_fOhm_m2": 0.3036, "perfect_crystal's_ballistic_conductance_per_fOhm_m2": {"lower Mo": 1.11, "upper CuAl": 0.628}, "percent_of_channels_reflected": {"lower Mo": 72.7, "upper CuAl": 51.7}, "percent_that_must_reflect_for_want_of_a_channel_at_the_same_wavevector_of_this_cell": {"lower Mo": 43.0, "upper CuAl": 0.0}, "change_in_the_resistance_on_every_other_k_point_percent": 4.9}}, "range_across_methods_as_percent_of_their_mean": 8.1, "what_it_adds_to_a_via_of_10_by_10_nm_in_r²SCAN_ohm": 19.7, "specific_resistance_if_the_join_scattered_every_electron_at_random_from_r²SCAN's_leads_fOhm_m2": 1.23}, "adhesion": {"lower Mo | upper CuAl": {"work_of_adhesion_J_m2": {"r²SCAN": 3.58, "PBEsol": 3.73, "RPBE": 2.98}, "work_functions_of_the_parted_faces_in_r²SCAN_eV": {"lower half": 4.51, "upper half": 4.73}}}, "other_low_forms": [{"r²SCAN_energy_over_the_given_form_J_m2": 0.004, "r²SCAN_specific_resistance_fOhm_m2": 1.98}], "with_copper_for_comparison": {"Cu(111) | Mo(110)": {"specific_resistance_fOhm_m2": {"r²SCAN": 1.46, "PBEsol": 1.39, "LAK": 1.53}, "work_of_adhesion_J_m2": {"r²SCAN": 3.58, "PBEsol": 3.82, "RPBE": 2.85}}}, "bonds_and_charges_in_r²SCAN": {"lower Mo | upper CuAl": {"spacing_of_the_two_first_layers_A": 2.26, "their_ranges_of_heights_A": [0.11, 0.3], "pairs_of_the_two_materials": {"Mo-Al": {"shortest_A": 2.62, "within_3.19_A": {"per_nm2": 24.6, "mean_A": 2.8}}, "Mo-Cu": {"shortest_A": 2.61, "within_3.32_A": {"per_nm2": 20.9, "mean_A": 2.78}}}, "atoms_at_the_interface": {"lower Mo": {"Mo": {"atoms": 19}}, "upper CuAl": {"Al": {"atoms": 11}, "Cu": {"atoms": 11}}}}, "the leads' deeper relaxed planes": {"lower Mo": {"Mo": {"atoms": 38}}, "upper CuAl": {"Al": {"atoms": 20}, "Cu": {"atoms": 20}}}}, "structure": {"about": "The relaxed slab. Its first 38 atoms and its next 40 are perfect crystal, which the lower and the upper lead continue.", "cell_A": [[6.8607, 0.0, 0.0], [0.0053, 19.5342, 0.0], [0.0, 0.0, 33.0]], "atoms_A": [["Mo", 1.448, 13.366, 8.724], ["Mo", 3.975, 12.337, 8.724], ["Mo", 6.503, 11.309, 8.724], ["Mo", 2.169, 10.281, 8.724], ["Mo", 4.697, 9.253, 8.724], ["Mo", 0.363, 8.225, 8.724], ["Mo", 2.891, 7.197, 8.724], ["Mo", 5.418, 6.169, 8.724], ["Mo", 1.085, 5.141, 8.724], ["Mo", 3.612, 4.112, 8.724], ["Mo", 6.139, 3.084, 8.724], ["Mo", 1.806, 2.056, 8.724], ["Mo", 4.333, 1.028, 8.724], ["Mo", 0.0, 0.0, 8.724], ["Mo", 2.533, 18.506, 8.724], ["Mo", 5.06, 17.478, 8.724], ["Mo", 0.727, 16.45, 8.724], ["Mo", 3.254, 15.422, 8.724], ["Mo", 5.781, 14.394, 8.724], ["Mo", 1.809, 11.823, 6.5], ["Mo", 4.336, 10.795, 6.5], ["Mo", 0.003, 9.767, 6.5], ["Mo", 2.53, 8.739, 6.5], ["Mo", 5.057, 7.711, 6.5], ["Mo", 0.724, 6.683, 6.5], ["Mo", 3.251, 5.655, 6.5], ["Mo", 5.779, 4.627, 6.5], ["Mo", 1.445, 3.598, 6.5], ["Mo", 3.973, 2.57, 6.5], ["Mo", 6.5, 1.542, 6.5], ["Mo", 2.167, 0.514, 6.5], ["Mo", 4.699, 19.02, 6.5], ["Mo", 0.366, 17.992, 6.5], ["Mo", 2.893, 16.964, 6.5], ["Mo", 5.421, 15.936, 6.5], ["Mo", 1.087, 14.908, 6.5], ["Mo", 3.615, 13.88, 6.5], ["Mo", 6.142, 12.851, 6.5], ["Al", 5.439, 6.186, 23.838], ["Al", 5.442, 15.953, 23.838], ["Al", 3.34, 9.545, 23.838], ["Al", 3.343, 19.313, 23.838], ["Al", 0.678, 2.827, 23.838], ["Al", 0.68, 12.594, 23.838], ["Al", 1.195, 7.379, 23.838], ["Al", 1.198, 17.146, 23.838], ["Al", 2.823, 4.994, 23.838], ["Al", 2.825, 14.761, 23.838], ["Cu", 5.44, 11.07, 23.838], ["Cu", 5.438, 1.303, 23.838], ["Cu", 5.561, 8.555, 23.838], ["Cu", 5.563, 18.322, 23.838], ["Cu", 5.318, 3.818, 23.838], ["Cu", 5.32, 13.585, 23.838], ["Cu", 0.891, 10.006, 23.838], ["Cu", 0.888, 0.239, 23.838], ["Cu", 3.127, 2.367, 23.838], ["Cu", 3.13, 12.134, 23.838], ["Al", 2.01, 11.07, 25.874], ["Al", 2.008, 1.303, 25.874], ["Al", 6.772, 14.429, 25.874], ["Al", 6.769, 4.662, 25.874], ["Al", 4.109, 7.711, 25.874], ["Al", 4.112, 17.478, 25.874], ["Al", 4.627, 12.262, 25.874], ["Al", 4.624, 2.495, 25.874], ["Al", 6.254, 9.878, 25.874], ["Al", 6.252, 0.11, 25.874], ["Cu", 2.011, 15.953, 25.874], ["Cu", 2.009, 6.186, 25.874], ["Cu", 2.131, 13.438, 25.874], ["Cu", 2.129, 3.671, 25.874], ["Cu", 1.889, 8.701, 25.874], ["Cu", 1.891, 18.468, 25.874], ["Cu", 4.322, 14.889, 25.874], ["Cu", 4.32, 5.122, 25.874], ["Cu", 6.559, 7.25, 25.874], ["Cu", 6.561, 17.017, 25.874], ["Mo", 0.357, 17.98, 15.344], ["Mo", 2.894, 16.957, 15.384], ["Mo", 5.428, 15.949, 15.396], ["Mo", 1.104, 14.925, 15.38], ["Mo", 3.623, 13.915, 15.338], ["Mo", 6.169, 12.903, 15.354], ["Mo", 1.877, 11.884, 15.336], ["Mo", 4.413, 10.813, 15.373], ["Mo", 0.129, 9.79, 15.383], ["Mo", 2.641, 8.736, 15.385], ["Mo", 5.109, 7.702, 15.388], ["Mo", 0.742, 6.676, 15.423], ["Mo", 3.216, 5.644, 15.431], ["Mo", 5.708, 4.605, 15.401], ["Mo", 1.333, 3.574, 15.392], ["Mo", 3.834, 2.536, 15.377], ["Mo", 6.436, 1.534, 15.386], ["Mo", 2.136, 0.439, 15.319], ["Mo", 4.681, 18.991, 15.346], ["Mo", 0.727, 16.453, 13.168], ["Mo", 3.259, 15.422, 13.166], ["Mo", 5.795, 14.407, 13.163], ["Mo", 1.468, 13.37, 13.147], ["Mo", 4.007, 12.342, 13.154], ["Mo", 6.543, 11.314, 13.157], ["Mo", 2.221, 10.276, 13.163], ["Mo", 4.754, 9.255, 13.172], ["Mo", 0.404, 8.222, 13.196], ["Mo", 2.906, 7.192, 13.201], ["Mo", 5.411, 6.164, 13.204], ["Mo", 1.059, 5.14, 13.201], ["Mo", 3.564, 4.111, 13.194], ["Mo", 6.082, 3.078, 13.176], ["Mo", 1.756, 2.058, 13.163], ["Mo", 4.301, 1.023, 13.158], ["Mo", 6.834, 0.0, 13.157], ["Mo", 2.516, 18.505, 13.147], ["Mo", 5.05, 17.469, 13.162], ["Mo", 1.095, 14.907, 10.943], ["Mo", 3.627, 13.877, 10.944], ["Mo", 6.159, 12.849, 10.944], ["Mo", 1.831, 11.822, 10.945], ["Mo", 4.361, 10.794, 10.948], ["Mo", 0.029, 9.766, 10.954], ["Mo", 2.549, 8.738, 10.962], ["Mo", 5.068, 7.709, 10.964], ["Mo", 0.727, 6.683, 10.966], ["Mo", 3.242, 5.654, 10.965], ["Mo", 5.763, 4.626, 10.964], ["Mo", 1.424, 3.599, 10.96], ["Mo", 3.946, 2.571, 10.953], ["Mo", 6.477, 1.544, 10.946], ["Mo", 2.148, 0.515, 10.944], ["Mo", 4.685, 19.023, 10.944], ["Mo", 0.355, 17.994, 10.944], ["Mo", 2.888, 16.962, 10.94], ["Mo", 5.422, 15.934, 10.949], ["Al", 2.65, 10.533, 17.499], ["Al", 1.492, 1.712, 17.514], ["Al", 6.616, 14.386, 17.679], ["Al", 0.195, 4.633, 17.772], ["Al", 5.42, 9.524, 17.528], ["Al", 4.211, 17.556, 17.683], ["Al", 4.455, 12.506, 17.53], ["Al", 5.287, 2.716, 17.583], ["Al", 0.161, 11.57, 17.483], ["Al", 6.355, 19.443, 17.559], ["Cu", 1.98, 15.956, 17.708], ["Cu", 1.942, 6.168, 17.756], ["Cu", 2.052, 13.363, 17.655], ["Cu", 2.673, 3.784, 17.624], ["Cu", 1.238, 8.588, 17.611], ["Cu", 1.91, 18.535, 17.631], ["Cu", 4.226, 15.043, 17.692], ["Cu", 4.552, 5.246, 17.767], ["Cu", 6.269, 7.052, 17.753], ["Cu", 6.602, 16.899, 17.704], ["Al", 5.424, 15.958, 19.73], ["Al", 5.431, 6.181, 19.883], ["Al", 3.337, 19.258, 19.818], ["Al", 3.368, 9.533, 19.951], ["Al", 0.669, 12.693, 19.886], ["Al", 0.691, 2.831, 19.916], ["Al", 1.215, 17.186, 19.721], ["Al", 1.152, 7.38, 19.761], ["Al", 2.789, 14.727, 19.72], ["Al", 2.855, 5.001, 19.761], ["Cu", 5.434, 1.27, 19.689], ["Cu", 5.469, 11.1, 19.623], ["Cu", 5.625, 18.323, 19.766], ["Cu", 5.583, 8.556, 19.786], ["Cu", 5.223, 13.588, 19.754], ["Cu", 5.338, 3.809, 19.792], ["Cu", 0.917, 0.302, 19.689], ["Cu", 0.926, 10.104, 19.626], ["Cu", 3.082, 12.05, 19.679], ["Cu", 3.146, 2.303, 19.618], ["Al", 2.046, 1.293, 21.79], ["Al", 1.986, 11.079, 21.803], ["Al", 6.785, 4.682, 21.863], ["Al", 6.756, 14.451, 21.851], ["Al", 4.118, 17.475, 21.821], ["Al", 4.094, 7.68, 21.877], ["Al", 4.605, 2.464, 21.776], ["Al", 4.596, 12.24, 21.766], ["Al", 6.286, 0.122, 21.779], ["Al", 6.279, 9.915, 21.765], ["Cu", 2.007, 6.185, 21.798], ["Cu", 2.01, 15.956, 21.778], ["Cu", 2.154, 3.67, 21.801], ["Cu", 2.145, 13.45, 21.794], ["Cu", 1.873, 18.462, 21.783], ["Cu", 1.866, 8.7, 21.802], ["Cu", 4.312, 5.099, 21.815], ["Cu", 4.305, 14.902, 21.788], ["Cu", 6.571, 17.006, 21.791], ["Cu", 6.565, 7.268, 21.816], ["Cu", 3.855, 0.718, 17.553], ["Al", 3.729, 7.622, 17.784]]}, "run_times": ["r²SCAN relaxation of a bulk crystal, in our DFT code, 2 runs (1 to 10 atoms): 4 to 211 s each on 8 vCPUs (AMD EPYC).", "r²SCAN relaxation of the bulk crystals on their common plane lattice, in our DFT code, in which at least one calculation stopped for want of memory (1 atoms): 161 s on 8 vCPUs (AMD EPYC).", "r²SCAN relaxation of the bulk crystals on their common plane lattice, in our DFT code (10 atoms): 19 s on one H200.", "search for the stack's forms with the learned potentials PET-MAD-XS and PET-MAD, 2 runs (197 atoms): 1,617 to 2,054 s each on 16 vCPUs (AMD EPYC, Intel Xeon).", "r²SCAN relaxation of the stack, in our DFT code, 7 runs (193 to 199 atoms): 27 to 36 s each on one H200.", "r²SCAN single point of a strained bulk crystal, in our DFT code, in which at least one calculation stopped for want of memory: 167 s on 8 vCPUs (AMD EPYC).", "r²SCAN single point of a strained bulk crystal, in our DFT code (10 atoms): 25 s on one H200.", "r²SCAN single point, in our DFT code, 2 runs (197 atoms): 1,479 to 4,887 s each on 32 vCPUs (Intel Xeon).", "r²SCAN relaxation of one of the parted halves, in our DFT code, 2 runs (95 to 100 atoms): 120 to 513 s each on 16 vCPUs (Intel Xeon).", "r²SCAN single point, in our DFT code, 2 runs (95 to 100 atoms): 516 to 1,510 s each on 16 vCPUs (AMD EPYC, Intel Xeon).", "PBEsol relaxation of a bulk crystal, in our DFT code (1 atoms): 6 s on 8 vCPUs (AMD EPYC).", "PBEsol relaxation of a bulk crystal, in our DFT code (10 atoms): 85 s on 16 vCPUs (AMD EPYC).", "PBEsol single point, in our DFT code, in which at least one calculation stopped for want of memory: 645 s on 16 vCPUs (AMD EPYC).", "PBEsol single point, in our DFT code, 2 runs (95 to 197 atoms): 314 to 928 s each on 32 vCPUs (AMD EPYC, Intel Xeon).", "RPBE relaxation of a bulk crystal, in our DFT code (1 atoms): 6 s on 8 vCPUs (AMD EPYC).", "RPBE relaxation of a bulk crystal, in our DFT code (10 atoms): 83 s on 16 vCPUs (AMD EPYC).", "RPBE single point, in our DFT code, 2 runs (95 to 100 atoms): 358 to 859 s each on 16 vCPUs (AMD EPYC).", "PBEsol single point, in our DFT code (100 atoms): 256 s on 16 vCPUs (AMD EPYC).", "RPBE single point, in our DFT code (197 atoms): 1,002 s on 32 vCPUs (Intel Xeon).", "PBEsol single point of a strained bulk crystal, in our DFT code, in which at least one calculation stopped for want of memory, 2 runs: 96 to 199 s each on 16 vCPUs (AMD EPYC, Intel Xeon).", "PBEsol single point of a strained bulk crystal, in our DFT code (10 atoms): 53 s on one H100.", "RPBE single point of a strained bulk crystal, in our DFT code, in which at least one calculation stopped for want of memory, 2 runs: 154 to 189 s each on 16 vCPUs (Intel Xeon 6975P-C).", "RPBE single point of a strained bulk crystal, in our DFT code (10 atoms): 26 s on one H100.", "r²SCAN transmission in our DFT code, 3 runs (392 atoms): 246 to 1,479 s each on one H100.", "PBEsol transmission in our DFT code, 2 runs (392 atoms): 221 to 1,151 s each on one H100.", "LAK transmission in our DFT code (392 atoms): 595 s on one H100."]}